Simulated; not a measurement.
{"formula": "CoPd2S2", "space_group": "Ibam", "property": "Bader charges", "method": {"name": "r²SCAN, with Bader's analysis of the density", "program": "our DFT code", "known_error": "In our tests on over 100 crystals, our DFT code's and VASP's mean charges of an element differed by 0.01 e in the median, and by about 0.3 e at most, in perchlorates, where our DFT code's match a calculation with all the electrons."}, "notes": ["A Bader charge is not an oxidation state: in a salt it's usually smaller, and in an alloy it also counts how the atoms share the space.", "Our own script averages the atoms' charges, and gives any maximum of the density on a bond between two like atoms of a non-metal or metalloid to those atoms.", "Electrons between the atoms, as in an electride, count as an atom's unless the density has a maximum there."], "caution": "The crystal's structure or ground state is in some doubt; see the notes after the results.", "values": {"mean_charges_e": {"Co": 0.51, "Pd": 0.24, "S": -0.49}, "mean_basin_volumes_Å3": {"Co": 9.5, "Pd": 15.2, "S": 15.8}}, "structure": {"cell": {"a": 5.784, "b": 10.068, "c": 4.913}, "sites": [["Co", "4a", 0, 0, 0.25], ["Pd", "8j", 0.1168, 0.3795, 0], ["S", "8j", 0.2089, 0.1359, 0]], "relaxed_in": "r²SCAN", "starting_structure": "a calculated one from the Alexandria database"}, "ground_state": {"method": "r²SCAN", "program": "our DFT code", "energy_above_hull_meV_per_atom": 111, "magnetic_order": "antiferromagnetic", "kind_of_order_is_decided_in_this_method": false}, "notes_on_the_results": {"notes": ["The remaining notes are on the crystal's structure and ground state.", "The magnetic order is undecided, since the lowest states are too close to rank with confidence. DFT often gives a metal weak moments that the real one lacks, so this one's may not be real."]}, "run_times": {"this_property": ["Our DFT code, r²SCAN single point with Bader charges (20 atoms, 336 k-points, spin-polarised): 2.4 min on 16 vCPUs (AMD EPYC)."]}}